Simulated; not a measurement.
{"formula": "Cs4TlBr5", "space_group": "I4", "property": "refractive index and optical absorption", "method": {"name": "r²SCAN with spin–orbit coupling, by independent particles, with the shift that would give HSE06's gap without the coupling, and without excitons, local fields or phonons", "program": "dft", "known_error": "In our tests it missed 15 measured gaps of compounds of Tl, Pb or Bi by 0.4 eV on average, mostly too low, and eight refractive indices were 4% too high."}, "notes": ["Each transition is smeared by 0.1 eV, which limits how well an onset is placed.", "In our tests on five halides of Tl or Pb, HSE06's gap with the coupling was 0.4 to 1.0 eV narrower than the measured one.", "The remaining notes are on the crystal's structure and ground state.", "Without spin–orbit coupling, the gap in r²SCAN+rVV10 of a halide of Tl or Pb is typically about 10% too narrow.", "With spin–orbit coupling a gap in r²SCAN+rVV10 is usually too narrow, so it needn't be nearer the real one than the gap without."], "values": {"refractive_index_at_long_wavelengths": 1.72, "electronic_permittivity": 2.97, "refractive_index_at_589_nm": 1.77, "birefringence_at_long_wavelengths": 0.0, "birefringence_at_589_nm": 0.003, "abbe_number": 24, "onset_of_direct_absorption_at_1_per_μm_eV": 4.35, "onset_above_band_gap_eV": 0.0, "onset_of_direct_absorption_at_10_per_μm_eV": 4.35, "direct_absorption_at_589_nm_per_μm": 0, "efficiency_of_an_ideal_solar_cell_0.5_μm_thick_by_direct_absorption_percent": 0.0}, "structure": {"cell": {"a": 11.192, "c": 7.144}, "sites": [["Cs", "8c", 0.0954, 0.299, 0], ["Tl", "2a", 0, 0, 0.5017], ["Br", "2a", 0, 0, 0.0569], ["Br", "8c", 0.0954, 0.2854, 0.5001]], "relaxed_in": "r²SCAN+rVV10", "starting_structure": "a calculated one from the Alexandria database"}, "ground_state": {"method": "r²SCAN+rVV10", "program": "dft", "energy_above_hull_meV_per_atom": 48, "magnetic_order": "none"}, "notes_on_the_results": {"notes": ["Every transition is moved up by 0.47 eV, which without the coupling would make the least direct gap 4.77 eV, as in HSE06. The coupling narrows r²SCAN's least direct gap by 0.42 eV, to 3.88 eV, which the shift makes 4.35 eV. It narrows r²SCAN's band gap by 0.40 eV, and the same change turns the 4.75 eV in HSE06 into 4.34 eV.", "All polarisations reach 1 per μm together, at 4.35 eV.", "Up to 11 eV, the mean ε₂, smoothed by 0.1 eV, has peaks of 2.1 at 5.5 eV, 3.1 at 6.4 eV and 3.5 at 9.4 eV.", "Without the coupling, by the same functional and shift, absorption would reach 1 per μm at 4.77 eV, which is 0.02 eV above its band gap of 4.75 eV; the spread between polarisations would be 0.49 eV; the index at 589 nm would be 1.75; the Abbe number would be 26.4; a film's efficiency would be 0.0%."]}, "run_times": {"this_property": ["r²SCAN single point, 2 runs (10 atoms): 10 s (24 k-points) and 50 s (96 k-points) on 4 vCPUs (Intel Xeon).", "r²SCAN single point with band energies, 2 runs (10 atoms, 24 k-points): 37 s (bands at 37 k-points) and 42 s (bands at 44 k-points) on 4 vCPUs (Intel Xeon).", "HSE06 single point with band energies (10 atoms, 3×3×3 k-mesh, bands at 6 k-points): 14 s on 16 vCPUs (AMD EPYC).", "r²SCAN+SOC single point with band energies (10 atoms, 24 k-points, with a search for the band edges over many further k-points): 39 s on 16 vCPUs (Intel Xeon).", "r²SCAN+SOC single point with independent-particle optics (10 atoms, 45 k-points, 1,215-point k-mesh for the optics, 232 bands): 8.6 min on 16 vCPUs (Intel Xeon).", "r²SCAN single point with independent-particle optics (10 atoms, 45 k-points, 1,215-point k-mesh for the optics, 116 bands): 52 s on 16 vCPUs (AMD EPYC).", "r²SCAN single point with independent-particle optics (10 atoms, 45 k-points, 116 bands, k·p interpolation between the k-points): 46 s on 4 vCPUs (Intel Xeon).", "Together these used 3.0 vCPU-hours."]}}